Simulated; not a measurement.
{"material": "amorphous SiO₂/largely crystalline HfO₂ with an oxide layer of Sm, at 3.6×10¹⁴ cations/cm²", "family": "thinner and thicker dipole layers between amorphous silica and largely crystalline hafnia", "design": {"dopant": "Sm", "codopant": null, "share": 50, "cations": 4}, "added_cations_1e14_per_cm2": {"Sm": 3.63}, "method": "Learned potentials made this structure. NEP89 quenched the two films, and PET-MAD relaxed them, and then, with every mass set to 25 u, melted the middle of the stack at 5000 K, held it at 3200 K for 4.5 ps, cooled it to 1400 K in 9 ps and then to 100 K, and relaxed it. r²SCAN in our DFT code at 500 eV (PAW, Γ point, dipole correction) then relaxed it for up to 12 steps, towards 0.12 eV/Å. Atoms tagged 0 stayed where the potentials put them, and those tagged 2 moved as one body. The undoped stacks' and crystalline oxides' values were calculated beforehand in our DFT code, with the same PAW files. A threshold shift is the vacuum step of a blank, which is the same stack with a layer of HfO₂, less this stack's. The learned potential is poor for open 4f shells, so it melted Y in place of Sm, and only the DFT relaxation tells the two apart. There Sm is trivalent, with its 4f electrons held in the core, so their levels are left out of the gap. The blank's layer has as many cations as this one. What HSE06 adds to the blank is taken from a blank with eight. No cell was tested for whether bonds still join the silica to the hafnia.", "check_against_measurements": "At this dose the method failed its check. With La, Al and Y, mean shifts from the blank were 0.165 V off, where predicting no shift gives 0.166, though the three came out in the measured order. From the stack with no layer, which wasn't the check's zero, they were 0.05 V off. The measured values were interpolated or scaled from other doses, and the other elements and quantities are unchecked at this one. No measured shift was compared for Sm.", "limits": "There is no silicon channel, gate metal or fixed charge, and the layer was put at the interface by hand. The potentials have no explicit long-range electrostatics. PET-MAD's energies favour large dipoles more than r²SCAN's do, so it probably exaggerates differences between layers. The slab's free faces can set its gap. The melt's height is fixed by an assumed volume for each oxide, which the added thickness mostly repeats.", "note": "This is one small glass. Its step scatters from glass to glass by 0.6 to 1.2 V, depending on the layer, so only the mean of many is a prediction. A state's shares are as our DFT code divides it among the atoms, and another division would give other shares.", "caution": "Some of these results are doubtful; see the notes after them.", "zero_of_the_shifts": "The blank only adds HfO₂ to HfO₂, which should shift nothing, yet its vacuum step lies 0.21 ± 0.05 V from that of the stack with no layer, for an unknown cause. So the zero of these shifts is unsure by about that much, and those from the blank were mostly more negative than the measured ones.", "threshold_shift_of_all_cells_V": {"mean": -0.344, "standard_error": 0.074, "cells": 128, "mean_from_the_stack_with_no_layer": -0.13}, "r2SCAN": {"vacuum_step_hafnia_less_silica_eV": -1.157, "slab_gap_eV": 3.795, "highest_filled_state_shares": {"O": 0.94, "Si": 0.01, "Hf": 0.03, "Sm": 0.02}, "lowest_empty_state_shares": {"O": 0.4, "Si": 0.0, "Hf": 0.6, "Sm": 0.0}, "threshold_shift_V": -0.923, "largest_force_left_eV_per_angstrom": 0.351, "dopants": {"Sm": {"effective_coordination_number": 5.14, "oxygen_bond_angstrom": 2.314, "share_of_its_oxygens_on_Si": 0.56, "share_of_its_oxygens_on_Hf": 0.56}}, "Si_O_Si_bridges": 42, "oxygens_on_one_Si": 11, "O_O_bonds": 0}, "structure_from_the_learned_potentials": {"cell_angstrom": [10.5, 10.5, 28.0], "elements": "O O O O O Si O Si O O O O Si O Si O Si O Si O O O O Si O Si Si Si O Si O O O Si O Si Si O Si Si O O Si O O Si O Si O O O O O O O Si Si O O O O Si O O O O O O Si O O Si O Hf O O O O Hf Hf O O Hf O O Hf O O Hf O Hf O O O O O Hf O Hf O O O O O O O Hf O O O Hf Hf Hf O O Hf O Hf Hf O O O Hf Hf Hf O O O O O O Hf Hf Hf O O Hf O O O O O O Hf Sm O O Sm Sm Sm O O O O", "tags": "0001011101010110011000000001011011100000001011011100110001011111101111011222212112112211212122221211222212212112211212122211112221121112111112121111111111", "positions_angstrom": [[1.98, 3.914, 8.014], [7.871, 2.614, 8.132], [5.545, 5.747, 6.636], [6.243, 6.854, 12.678], [4.013, 0.08, 6.056], [0.74, 1.844, 11.995], [5.461, 5.918, 10.232], [1.993, 4.452, 11.451], [9.98, 6.447, 5.254], [7.689, 3.487, 12.735], [4.756, 4.007, 8.403], [5.828, 8.454, 10.636], [0.583, 4.335, 8.743], [7.382, 9.906, 9.315], [3.28, 8.9, 12.133], [0.914, 9.46, 8.993], [7.845, 2.907, 6.517], [1.984, 2.909, 12.124], [1.994, 0.027, 9.672], [8.814, 4.104, 5.996], [8.344, 1.584, 5.681], [6.611, 7.559, 8.313], [1.002, 4.284, 5.6], [5.262, 9.753, 6.672], [1.362, 9.98, 6.48], [8.335, 0.04, 6.204], [10.143, 5.045, 6.094], [9.929, 10.306, 14.188], [5.351, 8.254, 6.048], [6.214, 6.06, 14.113], [10.018, 2.89, 11.909], [2.798, 0.661, 8.307], [9.46, 5.501, 12.496], [7.796, 0.203, 10.61], [0.284, 0.749, 13.114], [9.176, 7.733, 5.892], [5.084, 4.227, 6.834], [10.095, 8.07, 7.189], [2.203, 3.553, 6.426], [0.196, 9.522, 7.545], [6.27, 3.27, 6.266], [4.989, 9.603, 8.259], [6.1, 3.417, 12.544], [9.394, 0.018, 7.459], [8.63, 1.463, 10.275], [4.822, 4.439, 9.985], [2.123, 1.965, 6.121], [5.343, 7.078, 11.347], [9.764, 8.804, 13.707], [5.732, 3.494, 10.951], [6.756, 10.362, 6.543], [8.835, 9.25, 5.275], [2.039, 8.54, 13.104], [4.4, 9.463, 13.205], [10.26, 2.956, 8.916], [2.582, 0.539, 6.708], [6.294, 7.138, 6.766], [2.972, 9.769, 10.756], [7.734, 7.048, 6.085], [3.809, 7.408, 11.678], [8.422, 4.126, 10.343], [8.964, 4.124, 11.925], [5.55, 4.577, 13.633], [1.89, 5.511, 12.606], [1.11, 1.044, 10.59], [10.331, 5.324, 7.697], [3.362, 4.443, 10.592], [0.896, 4.831, 10.247], [8.764, 2.848, 9.432], [5.393, 2.101, 13.107], [3.7, 4.014, 6.018], [6.137, 8.85, 9.134], [5.135, 1.15, 15.416], [1.705, 7.386, 21.218], [5.202, 0.704, 22.746], [10.454, 1.017, 20.92], [5.201, 3.511, 22.684], [2.14, 1.899, 15.048], [8.705, 2.136, 21.213], [5.403, 0.986, 17.346], [10.416, 2.02, 17.15], [1.702, 0.704, 22.741], [3.512, 3.542, 18.513], [3.493, 1.901, 17.29], [5.206, 8.764, 22.692], [5.206, 7.388, 21.222], [3.371, 7.18, 17.203], [6.931, 10.15, 16.904], [3.455, 10.052, 22.317], [1.569, 7.528, 19.0], [10.456, 10.054, 22.316], [0.094, 10.413, 15.721], [3.454, 1.018, 20.926], [8.705, 5.951, 22.743], [5.2, 5.95, 22.746], [6.958, 8.796, 20.741], [1.735, 0.886, 16.628], [10.454, 6.27, 20.924], [8.68, 0.864, 16.718], [5.231, 7.534, 19.036], [1.703, 5.95, 22.739], [3.454, 6.271, 20.923], [1.701, 3.511, 22.678], [6.954, 6.272, 20.931], [6.838, 7.529, 17.062], [3.448, 3.54, 20.728], [10.452, 4.8, 22.308], [3.124, 9.715, 16.5], [10.454, 8.791, 20.738], [8.733, 2.825, 19.125], [0.11, 3.462, 18.537], [3.45, 4.8, 22.31], [5.203, 2.136, 21.217], [4.236, 4.385, 16.66], [5.13, 4.818, 18.956], [6.956, 10.054, 22.322], [5.307, 2.274, 19.045], [1.703, 2.136, 21.21], [6.896, 8.853, 18.556], [1.708, 8.762, 22.687], [8.703, 3.512, 22.682], [10.449, 3.542, 20.725], [1.28, 6.375, 17.215], [5.212, 6.127, 17.4], [10.356, 8.886, 18.662], [7.138, 2.192, 17.132], [6.952, 3.545, 20.731], [6.954, 1.021, 20.932], [8.706, 8.763, 22.695], [10.152, 7.687, 17.01], [5.02, 9.977, 18.627], [6.952, 4.801, 22.315], [6.888, 3.563, 18.66], [3.281, 8.872, 18.445], [8.606, 7.663, 19.105], [8.709, 0.705, 22.743], [8.468, 6.404, 16.681], [1.731, 2.395, 19.132], [7.173, 5.081, 17.428], [10.01, 5.116, 17.328], [1.865, 4.711, 18.192], [3.463, 8.794, 20.736], [8.448, 0.497, 14.674], [8.706, 7.39, 21.223], [3.292, 8.084, 14.997], [7.436, 10.335, 12.043], [1.545, 6.692, 15.277], [3.964, 2.909, 14.942], [6.189, 0.193, 13.815], [0.412, 6.933, 13.322], [8.916, 10.226, 18.375], [7.674, 6.061, 14.858], [5.112, 6.695, 15.137], [1.531, 10.039, 18.434]]}, "structure_after_r2SCAN": {"cell_angstrom": [10.5, 10.5, 28.0], "elements": "O O O O O Si O Si O O O O Si O Si O Si O Si O O O O Si O Si Si Si O Si O O O Si O Si Si O Si Si O O Si O O Si O Si O O O O O O O Si Si O O O O Si O O O O O O Si O O Si O Hf O O O O Hf Hf O O Hf O O Hf O O Hf O Hf O O O O O Hf O Hf O O O O O O O Hf O O O Hf Hf Hf O O Hf O Hf Hf O O O Hf Hf Hf O O O O O O Hf Hf Hf O O Hf O O O O O O Hf Sm O O Sm Sm Sm O O O O", "tags": "0001011101010110011000000001011011100000001011011100110001011111101111011222212112112211212122221211222212212112211212122211112221121112111112121111111111", "positions_angstrom": [[1.98, 3.914, 8.014], [7.871, 2.614, 8.132], [5.545, 5.747, 6.636], [5.857, 6.911, 12.621], [4.013, 0.08, 6.056], [0.594, 1.82, 11.96], [5.347, 5.89, 10.174], [1.93, 4.4, 11.476], [9.98, 6.447, 5.254], [7.521, 3.272, 12.705], [4.756, 4.007, 8.403], [5.692, 8.46, 10.602], [0.583, 4.335, 8.743], [7.407, 9.836, 9.343], [3.034, 8.827, 11.928], [0.914, 9.46, 8.993], [7.845, 2.907, 6.517], [1.905, 2.833, 12.189], [1.945, 0.085, 9.634], [8.814, 4.104, 5.996], [8.344, 1.584, 5.681], [6.611, 7.559, 8.313], [1.002, 4.284, 5.6], [5.262, 9.753, 6.672], [1.362, 9.98, 6.48], [8.335, 0.04, 6.204], [10.143, 5.045, 6.094], [9.625, 10.246, 14.027], [5.351, 8.254, 6.048], [5.761, 6.0, 13.96], [9.968, 2.963, 11.873], [2.798, 0.661, 8.307], [9.046, 5.45, 12.423], [7.709, 0.24, 10.597], [-0.045, 0.682, 12.917], [9.176, 7.733, 5.892], [5.084, 4.227, 6.834], [10.095, 8.07, 7.189], [2.203, 3.553, 6.426], [0.196, 9.522, 7.545], [6.27, 3.27, 6.266], [4.989, 9.603, 8.259], [5.93, 3.278, 12.459], [9.394, 0.018, 7.459], [8.688, 1.382, 10.233], [4.76, 4.392, 9.974], [2.123, 1.965, 6.121], [5.095, 7.089, 11.215], [9.271, 8.839, 13.37], [5.699, 3.41, 10.846], [6.756, 10.362, 6.543], [8.835, 9.25, 5.275], [1.68, 8.518, 12.739], [4.094, 9.236, 13.104], [10.26, 2.956, 8.916], [2.582, 0.539, 6.708], [6.294, 7.138, 6.766], [2.959, 9.872, 10.672], [7.734, 7.048, 6.085], [3.513, 7.374, 11.326], [8.297, 4.036, 10.305], [8.734, 4.011, 11.9], [5.304, 4.507, 13.392], [1.771, 5.396, 12.679], [1.056, 1.106, 10.535], [10.331, 5.324, 7.697], [3.319, 4.331, 10.651], [0.882, 4.835, 10.25], [8.767, 2.791, 9.424], [5.129, 2.017, 12.967], [3.7, 4.014, 6.018], [6.124, 8.842, 9.133], [4.215, 1.031, 15.004], [0.941, 7.216, 20.837], [4.439, 0.533, 22.365], [9.691, 0.847, 20.538], [4.438, 3.34, 22.303], [1.269, 2.102, 14.905], [7.942, 1.966, 20.832], [4.457, 0.789, 16.939], [9.66, 1.9, 16.784], [0.939, 0.534, 22.36], [2.78, 3.494, 18.166], [2.785, 1.918, 16.946], [4.442, 8.594, 22.311], [4.442, 7.217, 20.841], [2.678, 7.119, 16.947], [6.147, 10.128, 16.435], [2.692, 9.882, 21.936], [0.822, 7.401, 18.676], [9.693, 9.884, 21.934], [0.042, 10.08, 15.377], [2.69, 0.848, 20.545], [7.941, 5.781, 22.362], [4.436, 5.78, 22.364], [6.195, 8.625, 20.36], [1.017, 0.962, 16.447], [9.691, 6.1, 20.542], [7.822, 0.969, 16.614], [4.492, 7.424, 18.711], [0.939, 5.78, 22.358], [2.69, 6.1, 20.542], [0.937, 3.341, 22.297], [6.19, 6.101, 20.549], [6.083, 7.52, 16.74], [2.684, 3.37, 20.347], [9.688, 4.63, 21.927], [2.815, 9.779, 16.43], [9.69, 8.621, 20.356], [7.939, 2.524, 18.652], [-0.649, 3.354, 18.193], [2.687, 4.63, 21.928], [4.44, 1.966, 20.836], [3.446, 4.39, 16.353], [4.39, 4.699, 18.653], [6.192, 9.883, 21.94], [4.522, 2.128, 18.698], [0.94, 1.965, 20.829], [6.197, 8.83, 18.199], [0.944, 8.592, 22.306], [7.94, 3.342, 22.301], [9.686, 3.371, 20.344], [0.62, 6.27, 16.911], [4.522, 6.037, 17.091], [9.691, 8.81, 18.292], [6.202, 2.169, 16.678], [6.189, 3.374, 20.35], [6.191, 0.851, 20.551], [7.942, 8.593, 22.314], [9.531, 7.612, 16.674], [4.42, 9.891, 18.448], [6.189, 4.631, 21.933], [6.072, 3.426, 18.293], [2.663, 8.75, 18.211], [7.884, 7.468, 18.681], [7.946, 0.534, 22.362], [7.811, 6.4, 16.606], [0.945, 2.201, 18.688], [6.459, 5.038, 17.225], [9.307, 5.028, 17.08], [1.102, 4.6, 17.949], [2.7, 8.624, 20.355], [8.212, 0.469, 14.673], [7.942, 7.22, 20.842], [2.772, 8.104, 14.789], [7.051, 10.599, 11.954], [0.965, 6.687, 15.024], [3.198, 2.945, 14.444], [5.81, 0.057, 13.837], [-0.018, 6.95, 13.03], [8.093, 10.058, 18.062], [7.177, 6.05, 14.745], [4.527, 6.513, 14.905], [0.855, 9.901, 18.116]]}, "notes_on_the_results": {"known_limit": "Where our DFT code holds a lanthanide's 4f shell in the core, it uses pslibrary's PAW files with an added f projector. That projector was set by agreement with VASP, so a repeat in VASP isn't wholly independent. "}, "run_times": ["melt and quench of 2 cells with the learned potential PET-MAD, 64 runs (154 atoms): 2,962 to 6,970 s each on 4 vCPUs (AMD EPYC).", "r²SCAN relaxation in our DFT code, 128 runs (154 atoms): 125 to 928 s each on 16 vCPUs (AMD EPYC, Intel Xeon).", "HSE06 single point in our DFT code, 4 runs (154 atoms): 391 to 704 s each on 16 vCPUs (AMD EPYC, Intel Xeon)."]}